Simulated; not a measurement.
{"formula": "HfTiZn2", "space_group": "Fm-3m", "property": "optical response and colour of a metal", "method": {"name": "r²SCAN", "program": "dft", "known_error": "In our tests on 21 metals, its reflectance near 633 nm missed the measured one by 4 percentage points in the median, but by 19 to 28 in copper, TiN and AuAl₂, and in an earlier test by 38 in VN."}, "notes": ["The spectrum is that of independent particles, without local fields or spin–orbit coupling. The free electrons' damping isn't calculated, but taken as 0.1 eV. The transitions between bands are smeared by 0.1 eV, and their lifetimes, which would smooth peaks and dips, are left out.", "A reflectance is a flat surface's at normal incidence, and the colour is that of its mirror reflection in daylight. They and ε are means over polarisations. The film is free-standing and has that mean ε, and the sunlight is AM1.5G. The sphere is far smaller than the wavelength, and a value for a range is a mean over photon energy. The dip is the lowest clear local minimum from 390 to 750 nm, and its place is only rough.", "These are the figures of the magnetic order that is given, and can change much with that order. The plasma energy and colour can be far off if the moments are false.", "The lowest plasmon is taken as the first energy at which ε₁ rises through zero with an ε₂ under 2, or under 5 if that zero is sharp. The strongest peak of energy loss can lie far higher. Over 8 eV ε₁ often grazes zero, so the plasmon can be many eV wide, and another zero could have counted. Its energy hasn't been tested against measurement."], "caution": "The crystal's structure or ground state is in some doubt; see the notes after the results.", "values": {"unscreened_plasma_energy_of_free_electrons_eV": 1.93, "lowest_plasmon_eV": 15.72, "interband_onset_eV": null, "reflectance_percent": {"450 nm": 51, "550 nm": 52, "633 nm": 54, "650 nm": 54}, "permittivity_at_633_nm": {"ε1": 2.1, "ε2": 23}, "dip_in_reflectance": {"wavelength_nm": 480, "reflectance_percent": 49}, "interband_ε2": {"0.5 eV": 51, "0.75 eV": 36, "1 eV": 32, "1.25 eV": 28, "1.5 eV": 28, "2 eV": 22, "3 eV": 15, "5 eV": 8.2}, "colour_CIELAB": {"L*": 77, "a*": 2, "b*": 2, "C*": 2}, "sunlight_absorbed_by_an_opaque_piece_percent": 45, "daylight_through_a_10_nm_film_percent": 23, "absorption_of_a_small_sphere_in_water_um2_per_um3": {"400 to 700 nm": 14, "700 to 1350 nm": 4.4}, "mean_interband_ε2_from_800_to_2500_nm": 33}, "structure": {"cell": {"a": 6.409}, "sites": [["Hf", "4a", 0, 0, 0], ["Ti", "4b", 0.5, 0.5, 0.5], ["Zn", "8c", 0.25, 0.25, 0.25]], "relaxed_in": "r²SCAN", "starting_structure": "a calculated one from the Materials Project"}, "ground_state": {"method": "r²SCAN", "program": "dft", "energy_above_hull_meV_per_atom": 31, "magnetic_order": "antiferromagnetic", "kind_of_order_is_decided_in_this_method": false}, "notes_on_the_results": {"notes": ["The mean ε₁ first rises through zero at 0.21 eV, but with an ε₂ of 108 that is too damped to count as a plasmon. The lowest zero that is sharp, or has little loss, is the plasmon at 15.72 eV.", "Up to 8 eV, the mean ε₂ of the transitions between bands has local peaks of 10 at 4.6 eV and 9.6 at 6.6 eV. It is already over 1 at 0.3 eV, the lowest energy that is looked at, so no onset is given. A clear window, in which it stays under 1 just above the plasmon, is looked for only where the plasmon lies under 5 eV.", "Between 0.5 and 5 eV, a small sphere of it in water absorbs with its most prominent peak at 3.88 eV, where its cross-section for each volume is 50 μm² per μm³ and ε is −0.75 + 7.2i. The sphere's plasmon needs ε₁ near −3.5 and a small ε₂.", "The remaining notes are on the crystal's structure and ground state.", "The magnetic order is undecided, since the lowest states are too close to rank with confidence. Only some starts reach its moments, and DFT often gives such a metal moments that the real one lacks, so this one's may not be real."]}, "run_times": {"this_property": ["r²SCAN single point with independent-particle optics (8 atoms, 1,728 k-points, 124 bands, k·p interpolation between the k-points, spin-polarised): 81 s on 16 vCPUs (AMD EPYC)."]}}